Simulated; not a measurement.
{"reaction": "[Ir(H₂O)₆]³⁺ + C₆H₅N₃ ⇌ [Ir(C₆H₅N₃)(H₂O)₅]³⁺ + H₂O", "what": "Binding of C₆H₅N₃, to give Ir(III) with 1 × benzotriazole, at a net charge of +3", "ligand": {"name": "benzotriazole", "as_a_neutral_molecule": "C₆H₅N₃", "SMILES_without_its_movable_protons,_and_with_its_donors_numbered": "c12ccccc1[n-:1][n:2][n:3]2"}, "about": "An equilibrium in water at 25 °C and infinite dilution, of the sort that decides what wet etches, cleans and polishes dissolve and keep in solution. A complex here has one central atom, and is given in its lowest form found, with whatever number of bound waters that has. Ions and ligands are crossed to fill series, so many of these species would really precipitate, polymerise or react further, or form too slowly to be seen, and none of that is considered.", "series": ["Binding of C₆H₅N₃, to give M(III) with 1 × benzotriazole, at a net charge of +3", "Binding of L, with a charge of 0, to give Ir(III) with 1 × L, at a net charge of +3", "Binding of C₆H₅N₃, to give Ir(III) with n × benzotriazole, at a net charge of +3"], "method": {"solvent": "There are two models of the water, both inside a continuum. The fuller one gives each solute 12 explicit outer waters, beyond any that are bound to its centre. The other has no outer waters. The continuum has no hydrogen bonds, and hydrates small or highly charged ions too weakly, so without outer waters a reaction that neutralises charge is often too favourable by many powers of ten.", "structures": "The learned potential OrbMol-v2, with a cheap continuum and corrections from DFT, searched the number of bound waters, the donors, the protons' places, the shape and the conformation. The lowest forms were then relaxed in B3LYP-D4 by PySCF, in C-PCM water with SMD's radii, with def2-SVP on H to F, def2-TZVP on heavier atoms (less the main groups' f functions), and diffuse functions on N, chalcogens and halogens. They were ranked by their free energy in ωB97M-V, the main method, less 8 kJ/mol for each bound water, which is our estimate of its gain from outer waters. The lowest was given outer waters, as were any close second and any likely form with one or two more bound waters, which may last only among outer ones. The lowest of those was then taken, by that method and the potential's vibrations, or by DFT's own where those were in doubt. It's used in every method. The model with no outer waters uses the form from which that cluster was begun, which needn't be its own lowest. Except under its clusters, a species is described below as it is with no outer waters.", "outer_waters": "The learned potential searched about 250 arrangements of the outer waters on that form, and B3LYP-D4 relaxed the whole of the likeliest cluster in which the solute keeps its protons and ligands. Its vibrations are from one-sided differences of DFT's forces, less the potential's estimate of their anharmonic error. A solute X has the chemical potential of X(H₂O)₁₂, less that of (H₂O)₁₂ at a twelfth of the liquid's concentration. One minimum so stands for the liquid's many arrangements. Bound waters may come off as it relaxes, which leaves more than 12 outer ones, and those further ones are subtracted at water's own chemical potential. The solute's conformation isn't searched again among the waters, so it may keep an inner hydrogen bond that they would really open. A free ligand, or an ion with only water's ligands, usually has the mean of two or three independent searches. Any CCSD(T) value with outer waters is ωB97M-V's, plus what CCSD(T) changes in the reaction without them, in which each proton is for this counted as H₃O⁺ less H₂O. There is none if a species has another form among the waters.", "free_energies": "All methods share the terms for nuclear motion: a rigid rotor with B3LYP-D4's unscaled harmonic vibrations, from differences of its forces, with Grimme's free-rotor entropy for modes under about 100 cm⁻¹. Small imaginary wavenumbers, which waters' nearly free turns often give, count as real. The terms include the spin's multiplicity and the symmetry number, which for a complex and its clusters is that of its donors on the nearest ideal polyhedron, halved if it's chiral and its ligand isn't. A linear complex has the whole molecule's, if that is larger. Other forms, conformers and orbital degeneracy aren't counted. Solutes are at 1 mol/L, and water is the pure liquid.", "energies": "Final energies are single points by PySCF, in the def2-TZVPD basis with density fitting, in SMD's continuum of water at 25 °C, with SMD18's radii for Br and I and at least 2 Å for each metal. Elements past Kr have def2's scalar-relativistic core potentials, and there is no other relativity, no spin–orbit coupling and no counterpoise correction. The second continuum is C-PCM, with 1.2 times the van der Waals radii (1.32 Å for H, and at least 2.4 Å for metals) and no surface tensions. The values in a vacuum are on the same structures. There most ions with two or more negative charges don't bind their last electrons, which only the basis holds in.", "water": "With outer waters, a water molecule's chemical potential is the step from (H₂O)₁₂ to (H₂O)₁₃, by the means of about 16 searches of each. Without them, it's that of one molecule in the continuum, at 55.34 mol/L.", "properties": "Charges, spins and Wiberg's bond orders are of ωB97M-V's orbitals in SMD, in intrinsic atomic orbitals that are built on the free atoms' Hartree–Fock orbitals. The frontier levels are that calculation's too, where the lowest empty one is often a diffuse state, and the dipole is about the centre of mass.", "tests": "Of 464 species that were searched again with twice the starts, 13 came out over 14 kJ/mol lower with outer waters, which is 2.5 powers of ten in a constant, and 13 as much higher. The largest fall was 25 kJ/mol. Of 925 searches of outer waters on ions that had several, 1 ended over 25 kJ/mol above their middle one, or the lower of two. Such a stray is left out, but wouldn't be noticed in a complex with a ligand, which nearly always has only one. In 189 reactions with no outer waters, ωB97M-V/def2-QZVPPD was 2.9 kJ/mol from the main method on average (4.2% of their free energies' mean size). In 189 reactions with no outer waters, ωB97M-V by Psi4 was 0.9 kJ/mol from the main method on average (1.3% of their free energies' mean size).", "runs": "The runs below include those on rival forms, whose warnings needn't apply to the forms that are used."}, "results": [{"model": "with 12 outer waters", "equation": "[Ir(H₂O)₆]³⁺ + C₆H₅N₃ ⇌ [Ir(C₆H₅N₃)(H₂O)₅]³⁺ + H₂O", "known_error": "Against 553 binding constants that were measured, or follow from measured constants, ωB97M-V's values with 12 outer waters were 2.5 powers of ten off on average (50% of their mean size), with a mean error of +1.8. The other methods' average misses were: PBE0-D3(BJ) 3.3, r²SCAN-D4 2.9, CCSD(T) 2.5 (on 131). Between like-charged cases that differ only in the ion or the ligand, the 2741 changes were off by 67% of their measured mean size, and 92% of the 1754 of a power of ten or more had the right sign. Within one oxidation state, the 2708 changes were off by 67% of their measured mean size, and 92% of the 1736 of a power of ten or more had the right sign. The check of ωB97M-V, whose marks were 2 powers of ten, 50% and 85%, was missed. For the 270 with a ligand that we class, like this one, as binding by one donor, the mean error was +0.3, with a standard deviation of 1.9. Too few have this case's charges or this ion or this ligand to give an error for those.", "scatter": "Independent searches of one solute's outer waters scatter by about 6 kJ/mol, which here is a standard deviation of about 1.3 in the value.", "log₁₀ K of binding": {"ωB97M-V": 9.5, "PBE0-D3(BJ)": 10.1, "r²SCAN-D4": 10.4}, "agreement": "The 3 methods agree in sign, and span 0.9, or 9% of ωB97M-V's value. They share the structures and the model of the water, whose errors aren't in that spread."}, {"model": "with no outer waters", "equation": "[Ir(H₂O)₆]³⁺ + C₆H₅N₃ ⇌ [Ir(C₆H₅N₃)(H₂O)₅]³⁺ + H₂O", "known_error": "Against 553 binding constants that were measured, or follow from measured constants, ωB97M-V's values with no outer waters were 9.3 powers of ten off on average (185% of their mean size), with a mean error of +9.3. The other methods' average misses were: PBE0-D3(BJ) 10.0, r²SCAN-D4 10.1, LC-ωPBE-D3(BJ) 10.4, CCSD(T) 9.1 (on 188). Between like-charged cases that differ only in the ion or the ligand, the 2741 changes were off by 121% of their measured mean size, and 93% of the 1754 of a power of ten or more had the right sign. Within one oxidation state, the 2708 changes were off by 120% of their measured mean size, and 93% of the 1736 of a power of ten or more had the right sign. The check of ωB97M-V, whose marks were 2 powers of ten, 50% and 85%, was missed. For the 270 with a ligand that we class, like this one, as binding by one donor, the mean error was +6.9, with a standard deviation of 5.1. Too few have this case's charges or this ion or this ligand to give an error for those.", "log₁₀ K of binding": {"ωB97M-V": 9.4, "PBE0-D3(BJ)": 11.2, "r²SCAN-D4": 11.3, "LC-ωPBE-D3(BJ)": 11.1}, "agreement": "The 4 methods agree in sign, and span 1.9, or 20% of ωB97M-V's value. They share the structures and the model of the water, whose errors aren't in that spread.", "in_another_continuum": {"ωB97M-V in C-PCM": 11.6}}], "free_energy's_parts_kJ_per_mol": {"ωB97M-V energy in a vacuum": -331.6, "ωB97M-V SMD solvation": 256.6, "B3LYP-D4 nuclear motion, with spin and symmetry": 21.2, "total with no outer waters": -53.7, "ωB97M-V change to the model with outer waters": -0.4, "total with 12 outer waters": -54.1}, "species": [{"species": "[Ir(H₂O)₆]³⁺", "spin": "singlet", "spins_tried": ["singlet"], "coordination_number": 6, "shape": "octahedral", "bonds_to_the_centre": [{"donor": "H₂O", "B3LYP-D4_lengths_Å": [2.059, 2.059, 2.06, 2.06, 2.06, 2.06], "ωB97M-V_bond_orders": [0.39, 0.39, 0.39, 0.39, 0.39, 0.39]}], "ωB97M-V_charges_e": {"Ir": 1.42, "H₂O, on average": 0.26}, "most_positive_proton": {"on": "O", "ωB97M-V_charge_e": 0.458, "B3LYP-D4_bond_length_Å": 0.976}, "ωB97M-V_levels_eV": {"highest filled": -10.728, "lowest empty": 0.213}, "ωB97M-V_dipole_D": 6.64, "ωB97M-V_SMD_solvation_energy_kJ_per_mol": -2016.6, "B3LYP-D4_zero_point_energy_kJ_per_mol": 412.2, "B3LYP-D4_symmetric_stretch_of_the_bonds_to_the_centre_cm⁻¹": 523, "symmetry_number": 24, "searched": {"relaxations by the learned potential": 264, "constitutions ranked by DFT": 4, "forms that DFT began to relax": 5}, "its_clusters_with_outer_waters": [{"hydrogen_bonds_given_to_the_outer_waters": 12, "hydrogen_bonds_taken_from_them": 3, "ωB97M-V_charge_on_them_e": 0.99, "B3LYP-D4_bonds_to_the_centre_Å": {"H₂O": [2.054, 2.056, 2.067, 2.069, 2.071, 2.079]}, "ωB97M-V_chemical_potential_less_that_with_no_outer_waters_kJ_per_mol": -102.0}, {"hydrogen_bonds_given_to_the_outer_waters": 12, "hydrogen_bonds_taken_from_them": 2, "ωB97M-V_charge_on_them_e": 0.99, "B3LYP-D4_bonds_to_the_centre_Å": {"H₂O": [2.05, 2.05, 2.054, 2.073, 2.081, 2.084]}, "ωB97M-V_chemical_potential_less_that_with_no_outer_waters_kJ_per_mol": -105.2}, {"hydrogen_bonds_given_to_the_outer_waters": 12, "hydrogen_bonds_taken_from_them": 3, "ωB97M-V_charge_on_them_e": 1.0, "B3LYP-D4_bonds_to_the_centre_Å": {"H₂O": [2.056, 2.058, 2.064, 2.066, 2.076, 2.078]}, "ωB97M-V_chemical_potential_less_that_with_no_outer_waters_kJ_per_mol": -105.7}]}, {"species": "C₆H₅N₃", "spin": "singlet", "the_ligands'_movable_protons_are_on": {"ring N (like atom 1)": 1}, "most_positive_proton": {"on": "N", "ωB97M-V_charge_e": 0.377, "B3LYP-D4_bond_length_Å": 1.019}, "ωB97M-V_most_negative_donor's_charge_e": -0.27, "ωB97M-V_levels_eV": {"highest filled": -8.981, "lowest empty": 0.652}, "ωB97M-V_dipole_D": 5.94, "ωB97M-V_SMD_solvation_energy_kJ_per_mol": -43.2, "B3LYP-D4_zero_point_energy_kJ_per_mol": 279.1, "symmetry_number": 1, "searched": {"relaxations by the learned potential": 176, "constitutions ranked by DFT": 2, "forms that DFT began to relax": 2}, "its_clusters_with_outer_waters": [{"hydrogen_bonds_given_to_the_outer_waters": 1, "hydrogen_bonds_taken_from_them": 2, "ωB97M-V_charge_on_them_e": -0.08, "ωB97M-V_chemical_potential_less_that_with_no_outer_waters_kJ_per_mol": 19.0}, {"hydrogen_bonds_given_to_the_outer_waters": 1, "hydrogen_bonds_taken_from_them": 2, "ωB97M-V_charge_on_them_e": -0.08, "ωB97M-V_chemical_potential_less_that_with_no_outer_waters_kJ_per_mol": 19.6}, {"hydrogen_bonds_given_to_the_outer_waters": 1, "hydrogen_bonds_taken_from_them": 2, "ωB97M-V_charge_on_them_e": -0.07, "ωB97M-V_chemical_potential_less_that_with_no_outer_waters_kJ_per_mol": 11.4}]}, {"species": "[Ir(C₆H₅N₃)(H₂O)₅]³⁺", "spin": "singlet", "spins_tried": ["singlet"], "coordination_number": 6, "shape": "octahedral", "opposite_each_other": ["H₂O and H₂O", "H₂O and H₂O", "H₂O and ring N (like atom 1) of C₆H₅N₃"], "bonds_to_the_centre": [{"donor": "ring N (like atom 1) of C₆H₅N₃", "B3LYP-D4_lengths_Å": [2.008], "ωB97M-V_bond_orders": [0.53]}, {"donor": "H₂O", "B3LYP-D4_lengths_Å": [2.061, 2.062, 2.062, 2.062, 2.097], "ωB97M-V_bond_orders": [0.39, 0.39, 0.39, 0.39, 0.32]}], "ωB97M-V_charges_e": {"Ir": 1.37, "C₆H₅N₃": 0.35, "H₂O, on average": 0.26}, "the_ligands'_movable_protons_are_on": {"ring N (like atom 1)": 1}, "most_positive_proton": {"on": "O", "ωB97M-V_charge_e": 0.459, "B3LYP-D4_bond_length_Å": 0.976}, "ωB97M-V_levels_eV": {"highest filled": -9.416, "lowest empty": -0.114}, "ωB97M-V_dipole_D": 11.85, "ωB97M-V_SMD_solvation_energy_kJ_per_mol": -1772.4, "B3LYP-D4_zero_point_energy_kJ_per_mol": 632.2, "symmetry_number": 4, "searched": {"relaxations by the learned potential": 220, "constitutions ranked by DFT": 8, "forms that DFT began to relax": 8}, "B3LYP-D4_harmonic_wavenumbers_cm⁻¹": "68i 45 66 73 88 132 152 161 173 179 189 198 206 214 219 224 229 242 281 346 449 457 468 481 483 500 520 559 579 637 655 657 665 669 687 692 706 775 794 802 835 863 876 886 886 919 923 993 1023 1035 1073 1139 1154 1201 1272 1315 1333 1376 1432 1434 1486 1546 1602 1609 1614 1616 1623 1649 1678 3199 3209 3226 3244 3560 3669 3670 3684 3686 3694 3738 3739 3752 3756 3762", "B3LYP-D4_atoms_Å": "Ir 0.000 0.000 0.000; C -1.706 -3.101 2.271; C -1.700 -4.380 2.852; C -0.563 -5.138 2.627; C 0.529 -4.653 1.855; C 0.523 -3.392 1.283; C -0.627 -2.612 1.506; N -0.994 -1.343 1.113; N -2.179 -1.045 1.572; N -2.613 -2.080 2.260; H -2.541 -4.743 3.443; H -0.499 -6.142 3.054; H 1.398 -5.298 1.712; H 1.360 -3.019 0.694; O 0.996 1.441 -1.153; O -1.707 0.367 -1.096; O 1.715 -0.370 1.084; O -0.435 1.476 1.371; O 0.451 -1.475 -1.368; H -3.535 -2.037 2.700; H 1.104 1.184 -2.088; H 1.892 1.647 -0.829; H -1.739 1.270 -1.464; H -2.538 0.248 -0.597; H 2.399 -0.863 0.594; H 2.143 0.446 1.405; H -1.262 1.329 1.869; H -0.520 2.359 0.965; H 1.406 -1.612 -1.513; H 0.063 -1.304 -2.247", "its_clusters_with_outer_waters": [{"hydrogen_bonds_given_to_the_outer_waters": 11, "hydrogen_bonds_taken_from_them": 1, "ωB97M-V_charge_on_them_e": 0.94, "B3LYP-D4_bonds_to_the_centre_Å": {"ring N (like atom 1) of C₆H₅N₃": [2.015], "H₂O": [2.064, 2.066, 2.067, 2.071, 2.078]}, "ωB97M-V_chemical_potential_less_that_with_no_outer_waters_kJ_per_mol": -97.0}], "the_first_cluster's_B3LYP-D4_atoms_Å": "Ir 0.000 0.000 0.000; C -1.728 -3.122 2.236; C -1.733 -4.424 2.766; C -0.632 -5.208 2.464; C 0.438 -4.722 1.663; C 0.444 -3.439 1.141; C -0.670 -2.632 1.442; N -1.018 -1.335 1.116; N -2.174 -1.037 1.643; N -2.611 -2.085 2.310; H -2.560 -4.787 3.378; H -0.579 -6.229 2.849; H 1.281 -5.384 1.456; H 1.265 -3.074 0.529; O 1.056 1.378 -1.142; O -1.723 0.485 -1.028; O 1.718 -0.530 1.020; O -0.293 1.566 1.323; O 0.359 -1.498 -1.377; H -3.525 -2.009 2.830; H 1.029 1.292 -2.132; H 1.973 1.639 -0.856; H -1.618 1.290 -1.614; H -2.510 0.687 -0.452; H 2.375 -0.937 0.391; H 2.136 0.248 1.475; H -1.102 1.524 1.909; H -0.433 2.417 0.792; H 1.338 -1.650 -1.457; H -0.003 -1.317 -2.287; O -1.400 2.659 -2.527; H -0.691 2.360 -3.143; H -2.144 2.944 -3.079; O 0.649 1.337 -3.767; H 1.307 1.534 -4.450; H 0.261 0.456 -3.981; O -4.876 -1.694 3.765; H -4.616 -0.825 4.169; H -5.683 -1.514 3.260; O -0.597 -1.088 -3.847; H -1.564 -1.004 -3.886; H -0.374 -1.797 -4.472; O 4.646 0.267 -1.849; H 4.293 1.005 -1.300; H 4.524 0.553 -2.767; O 2.389 1.762 2.200; H 2.683 1.831 3.121; H 1.430 1.959 2.193; O 3.441 2.212 -0.280; H 3.601 3.148 -0.476; H 3.233 2.167 0.682; O -2.564 1.830 2.704; H -2.632 2.789 2.834; H -3.137 1.633 1.923; O -3.910 1.136 0.412; H -4.455 0.350 0.581; H -4.498 1.769 -0.031; O -0.796 3.748 -0.040; H -0.036 4.348 -0.098; H -0.975 3.467 -0.967; O 3.000 -1.668 -1.010; H 3.640 -1.012 -1.404; H 3.474 -2.509 -0.928; O -3.954 0.650 4.804; H -3.334 0.473 5.528; H -3.409 1.065 4.093"}], "run_times": ["a search by a learned potential (OrbMol-v2, with a cheap continuum), with single points by B3LYP-D4 in C-PCM water in PySCF, 3 runs (3 to 19 atoms): 18 to 173 s each on 8 vCPUs (AMD EPYC, Intel Xeon).", "relaxation of the likeliest forms by B3LYP-D4 in C-PCM water, in PySCF (19 atoms): 425 s on 8 vCPUs (AMD EPYC).", "a search by a learned potential (OrbMol-v2, with a cheap continuum), with single points and forces by B3LYP-D4 in C-PCM water in PySCF (19 atoms): 163 s on 8 vCPUs (AMD EPYC).", "relaxation of the likeliest forms by B3LYP-D4 in C-PCM water, in PySCF, 2 runs (3 to 14 atoms): 17 to 103 s each on 4 vCPUs (AMD EPYC).", "vibrations by B3LYP-D4 in C-PCM water, in PySCF, 2 runs (3 to 14 atoms): 5 to 401 s each on 4 vCPUs (AMD EPYC).", "def2-TZVPD single points in PySCF, in four functionals in SMD water, and in ωB97M-V also in C-PCM and a vacuum, 6 runs (3 to 19 atoms): 11 to 361 s each on 4 vCPUs (AMD EPYC, Intel Xeon).", "vibrations by B3LYP-D4 in C-PCM water, in PySCF, 2 runs (19 to 30 atoms): 270 to 2,280 s each on 16 vCPUs (AMD EPYC, Intel Xeon).", "a search of outer waters by a learned potential (OrbMol-v2, with a cheap continuum), 7 runs (50 to 66 atoms): 487 to 2,506 s each on 32 vCPUs (AMD EPYC, Intel Xeon).", "relaxation with outer waters by B3LYP-D4 in C-PCM water, in PySCF, 6 runs (50 to 55 atoms): 585 to 1,000 s each on 16 vCPUs (AMD EPYC).", "vibrations with outer waters by B3LYP-D4 in C-PCM water, in PySCF, 16 runs (50 to 66 atoms): 1,050 to 5,022 s each on 32 vCPUs (AMD EPYC, Intel Xeon).", "def2-TZVPD single points in PySCF, in three functionals in SMD water, 6 runs (50 to 55 atoms): 852 to 1,397 s each on 16 vCPUs (AMD EPYC, Intel Xeon).", "a search by a learned potential (OrbMol-v2, with a cheap continuum), with single points and forces by B3LYP-D4 in C-PCM water in PySCF (33 atoms): 506 s on 16 vCPUs (Intel Xeon).", "relaxation of the likeliest forms by B3LYP-D4 in C-PCM water, in PySCF (30 atoms): 1,029 s on 16 vCPUs (Intel Xeon).", "def2-TZVPD single points in PySCF, in four functionals in SMD water, and in ωB97M-V also in C-PCM and a vacuum, 4 runs (30 atoms): 987 to 1,064 s each on 8 vCPUs (AMD EPYC, Intel Xeon).", "relaxation with outer waters by B3LYP-D4 in C-PCM water, in PySCF (66 atoms): 1,269 s on 32 vCPUs (Intel Xeon).", "def2-TZVPD single points in PySCF, in three functionals in SMD water (66 atoms): 1,857 s on 32 vCPUs (Intel Xeon)."]}